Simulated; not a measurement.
{"formula": "C4H4N6O2", "space_group": "P2_1/c", "property": "orbital make-up of the electronic states", "method": {"name": "r²SCAN+rVV10, with Löwdin's projections of the states", "program": "our DFT code", "known_error": "In our tests on 61 crystals, our DFT code and VASP agreed within 0.05 eV on a centre and 1 point on a share nine times in ten, but another choice of orbitals often changes a share by 10 to 60% of itself, and typically moves a centre by 0.1 eV, or by 0.3 for an early metal's d and 0.7 for a metal's p."}, "notes": ["Our DFT code projects the states on free atoms' orbitals, made orthogonal by Löwdin's method, and our own script averages over energy, so counts and shares are approximate.", "A shell's centre is the mean energy of the middle 80% of its filled states, over all its element's atoms, and its marks are the means around their 10% and 90% points. Its count includes its share of the bonds, so a formally empty shell has one too.", "Energies are from the valence-band top, and states are counted down to −12 eV. A shell may have gaps between its marks, so its centre is a mean and needn't be a level. Weight in a distant band can pull a mark far out, and the centre too.", "The shares of the highest filled and the lowest empty state are means over any states that are degenerate with them. Those within 0.3 eV can differ, since a flatter band nearby can outweigh that state.", "The rest of the states lies in shells that aren't named, such as most elements' outer s, or in no orbital, as between the atoms."], "caution": "Some of these results are doubtful; see the notes after them.", "values": {"filled_shells": {"C 2p": {"electrons_per_atom": 2.0, "centre_eV": -6.46, "lower_mark_eV": -10.3, "upper_mark_eV": -2.4}, "H 1s": {"electrons_per_atom": 0.5, "centre_eV": -7.96, "lower_mark_eV": -10.6, "upper_mark_eV": -5.1}, "O 2p": {"electrons_per_atom": 4.7, "centre_eV": -3.26, "lower_mark_eV": -7.0, "upper_mark_eV": -1.1}, "N 2p": {"electrons_per_atom": 3.4, "centre_eV": -5.04, "lower_mark_eV": -9.8, "upper_mark_eV": -1.0}}, "shares_within_0.3_eV_of_the_valence_band_top_percent": {"N 2p": 73, "C 2p": 7, "O 2p": 1, "the rest": 19}, "shares_within_0.3_eV_of_the_conduction_band_bottom_percent": {"N 2p": 95, "C 2p": 1, "O 2p": 1, "the rest": 3}, "shares_of_the_highest_filled_state_percent": {"N 2p": 73, "C 2p": 7, "O 2p": 1, "the rest": 19}, "shares_of_the_lowest_empty_state_percent": {"N 2p": 94, "O 2p": 1, "C 2p": 1, "the rest": 3}}, "structure": {"cell": {"a": 9.013, "b": 4.994, "c": 6.427, "beta": 89.93}, "sites": [["C", "4e", 0.1338, 0.0213, 0.0592], ["C", "4e", 0.2918, 0.048, 0.1325], ["H", "4e", 0.3219, 0.6468, 0.0957], ["H", "4e", 0.4762, 0.679, 0.685], ["O", "4e", 0.3371, 0.2319, 0.6944], ["N", "4e", 0.0415, 0.2197, 0.1098], ["N", "4e", 0.0965, 0.6974, 0.452], ["N", "4e", 0.3714, 0.6743, 0.624]], "relaxed_in": "r²SCAN+rVV10", "starting_structure": "a measured one from the Crystallography Open Database"}, "ground_state": {"method": "r²SCAN+rVV10", "program": "our DFT code", "energy_above_hull_meV_per_atom": 283, "magnetic_order": "none"}, "notes_on_the_results": {"notes": ["What a shell has below the lowest energy that is counted, as in the 2s bands of N, O and F, is left out, so its count can be short. That limit may run through a band here, so the marks and centres of C 2p and H 1s may depend on it.", "The remaining notes are on the crystal's structure and ground state.", "Its volume ends 6% smaller than in the measured structure from which it began. The calculation leaves out thermal and zero-point expansion.", "In our tests on crystals of molecules, so narrow a gap in r²SCAN+rVV10 was typically 25 to 40% narrower than HSE06's, which may itself be too narrow."]}, "run_times": {"this_property": ["Our DFT code, r²SCAN+rVV10 single point with density of states (32 atoms, 60 k-points, 594-point k-mesh for the density of states): 39 s on 16 vCPUs (Intel Xeon)."]}}